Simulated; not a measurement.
{"series": "Ions by the loss of F from GeF2(OH)ₙ, in the gas", "what_changes": "the number of OH ligands, n", "about": "These values are gathered from the members' own records, and the series may have further members that aren't given here. A pair of members is compared in the methods that have both. The methods disagree on it if two put it in opposite orders, each by more than any stated margin, and it's otherwise too close to tell if one is within that margin. Signs are counted likewise. A percentage is null where the mean size is within the margin. Agreement between methods doesn't show that they're right.", "quantities": [{"quantity": "the threshold at 0 K of dissociative attachment, with the electron on what is lost, in eV", "methods_and_checks": ["A threshold is the least energy that an electron has to bring for the parts at rest, with no barrier or resonance calculated, and a negative one means that the step gives out energy. Single points in PySCF, in a triple-zeta basis with diffuse functions (quadruple zeta for CCSD(T)), on ωB97X-D3(BJ) structures, with a shared spin–orbit shift and, unless the value is vertical, zero-point energy. A member may never have been made. Each ion has the lowest form that any start reached. Other isomers weren't searched for, and may lie lower. Thresholds of attachment aren't checked against measurements."], "members": [{"member": "e⁻ + GeF2 → GeF + F⁻", "ωB97M-V": 2.3, "PBE0-D3(BJ)": 2.28, "r²SCAN-D4": 2.36, "B2GP-PLYP-D3(BJ)": 2.27, "CCSD(T)": 2.32}, {"member": "e⁻ + GeF2(OH) → GeF(OH) + F⁻", "ωB97M-V": -0.47, "PBE0-D3(BJ)": -0.28, "r²SCAN-D4": -0.14, "B2GP-PLYP-D3(BJ)": -0.41, "CCSD(T)": -0.39}, {"member": "e⁻ + GeF2(OH)2 → GeF(OH)2 + F⁻", "ωB97M-V": 2.02, "PBE0-D3(BJ)": 2.0, "r²SCAN-D4": 1.99, "B2GP-PLYP-D3(BJ)": 2.06, "CCSD(T)": 2.21}], "agreement": {"margin": 0.05, "all methods": {"on_each_member's_sign": {"agree": 3, "disagree": 0}, "on_each_pair's_order": {"agree": 3, "disagree": 0}}, "PBE0-D3(BJ) against ωB97M-V": {"on_each_member's_sign": {"agree": 3, "disagree": 0}, "on_each_pair's_order": {"agree": 3, "disagree": 0}, "mean_difference": 0.05, "mean_absolute_difference_as_percent_of_the_mean_size": 4.8, "mean_absolute_difference_in_changes_between_members_as_percent_of_their_mean_size": 7.6}, "r²SCAN-D4 against ωB97M-V": {"on_each_member's_sign": {"agree": 3, "disagree": 0}, "on_each_pair's_order": {"agree": 3, "disagree": 0}, "mean_difference": 0.12, "mean_absolute_difference_as_percent_of_the_mean_size": 8.8, "mean_absolute_difference_in_changes_between_members_as_percent_of_their_mean_size": 13.0}, "B2GP-PLYP-D3(BJ) against ωB97M-V": {"on_each_member's_sign": {"agree": 3, "disagree": 0}, "on_each_pair's_order": {"agree": 3, "disagree": 0}, "mean_difference": 0.0233, "mean_absolute_difference_as_percent_of_the_mean_size": 2.7, "mean_absolute_difference_in_changes_between_members_as_percent_of_their_mean_size": 3.2}, "CCSD(T) against ωB97M-V": {"on_each_member's_sign": {"agree": 3, "disagree": 0}, "on_each_pair's_order": {"agree": 3, "disagree": 0}, "mean_difference": 0.0967, "mean_absolute_difference_as_percent_of_the_mean_size": 6.1, "mean_absolute_difference_in_changes_between_members_as_percent_of_their_mean_size": 6.1}}}, {"quantity": "the threshold at 0 K of dissociative ionisation, in eV", "methods_and_checks": ["A threshold is the least energy that an electron has to bring for the parts at rest, with no barrier or resonance calculated, and a negative one means that the step gives out energy. Single points in PySCF, in a triple-zeta basis with diffuse functions (quadruple zeta for CCSD(T)), on ωB97X-D3(BJ) structures, with a shared spin–orbit shift and, unless the value is vertical, zero-point energy. A member may never have been made. Each ion has the lowest form that any start reached. Other isomers weren't searched for, and may lie lower. The check that follows covers only the members that are marked as within it. On 16 measured thresholds of dissociative ionisation (of halomethanes, three hydrides and three carbonyls), ωB97M-V is off by a mean of 0.25 eV (2.1%), which passes the limit of 3% that was set beforehand, as do its trends."], "members": [{"member": "e⁻ + GeF2 → GeF⁺ + F + 2 e⁻", "ωB97M-V": 13.06, "PBE0-D3(BJ)": 13.07, "r²SCAN-D4": 13.28, "B2GP-PLYP-D3(BJ)": 13.1, "CCSD(T)": 13.16}, {"member": "e⁻ + GeF2(OH) → GeF(OH)⁺ + F + 2 e⁻", "ωB97M-V": 13.46, "PBE0-D3(BJ)": 13.4, "r²SCAN-D4": 13.54, "B2GP-PLYP-D3(BJ)": 13.5, "CCSD(T)": 13.59}, {"member": "e⁻ + GeF2(OH)2 → GeF(OH)2⁺ + F + 2 e⁻", "ωB97M-V": 13.78, "PBE0-D3(BJ)": 13.67, "r²SCAN-D4": 13.8, "B2GP-PLYP-D3(BJ)": 13.79, "CCSD(T)": 13.9}], "agreement": {"margin": 0.05, "all methods": {"on_each_member's_sign": {"agree": 3, "disagree": 0}, "on_each_pair's_order": {"agree": 3, "disagree": 0}}, "PBE0-D3(BJ) against ωB97M-V": {"on_each_member's_sign": {"agree": 3, "disagree": 0}, "on_each_pair's_order": {"agree": 3, "disagree": 0}, "mean_difference": -0.0533, "mean_absolute_difference_as_percent_of_the_mean_size": 0.4, "mean_absolute_difference_in_changes_between_members_as_percent_of_their_mean_size": 16.7}, "r²SCAN-D4 against ωB97M-V": {"on_each_member's_sign": {"agree": 3, "disagree": 0}, "on_each_pair's_order": {"agree": 3, "disagree": 0}, "mean_difference": 0.107, "mean_absolute_difference_as_percent_of_the_mean_size": 0.8, "mean_absolute_difference_in_changes_between_members_as_percent_of_their_mean_size": 27.8}, "B2GP-PLYP-D3(BJ) against ωB97M-V": {"on_each_member's_sign": {"agree": 3, "disagree": 0}, "on_each_pair's_order": {"agree": 3, "disagree": 0}, "mean_difference": 0.03, "mean_absolute_difference_as_percent_of_the_mean_size": 0.2, "mean_absolute_difference_in_changes_between_members_as_percent_of_their_mean_size": 4.2}, "CCSD(T) against ωB97M-V": {"on_each_member's_sign": {"agree": 3, "disagree": 0}, "on_each_pair's_order": {"agree": 3, "disagree": 0}, "mean_difference": 0.117, "mean_absolute_difference_as_percent_of_the_mean_size": 0.9, "mean_absolute_difference_in_changes_between_members_as_percent_of_their_mean_size": 4.2}}}, {"quantity": "the threshold at 0 K of dissociative attachment, with the electron on what remains, in eV", "methods_and_checks": ["A threshold is the least energy that an electron has to bring for the parts at rest, with no barrier or resonance calculated, and a negative one means that the step gives out energy. Single points in PySCF, in a triple-zeta basis with diffuse functions (quadruple zeta for CCSD(T)), on ωB97X-D3(BJ) structures, with a shared spin–orbit shift and, unless the value is vertical, zero-point energy. A member may never have been made. Each ion has the lowest form that any start reached. Other isomers weren't searched for, and may lie lower. Thresholds of attachment aren't checked against measurements."], "members": [{"member": "e⁻ + GeF2 → GeF⁻ + F", "ωB97M-V": 4.73, "PBE0-D3(BJ)": 4.46, "r²SCAN-D4": 4.53, "B2GP-PLYP-D3(BJ)": 4.7, "CCSD(T)": 4.7}, {"member": "e⁻ + GeF2(OH) → GeF(OH)⁻ + F", "ωB97M-V": 2.52, "PBE0-D3(BJ)": 2.48, "r²SCAN-D4": 2.64, "B2GP-PLYP-D3(BJ)": 2.58, "CCSD(T)": 2.59}, {"member": "e⁻ + GeF2(OH)2 → GeF(OH)2⁻ + F", "ωB97M-V": 2.42, "PBE0-D3(BJ)": 2.46, "r²SCAN-D4": 2.56, "B2GP-PLYP-D3(BJ)": 2.56, "CCSD(T)": 2.65}], "agreement": {"margin": 0.05, "all methods": {"on_each_member's_sign": {"agree": 3, "disagree": 0}, "on_each_pair's_order": {"agree": 2, "disagree": 1}}, "PBE0-D3(BJ) against ωB97M-V": {"on_each_member's_sign": {"agree": 3, "disagree": 0}, "on_each_pair's_order": {"agree": 2, "disagree": 0, "too_close_to_tell": 1}, "mean_difference": -0.09, "mean_absolute_difference_as_percent_of_the_mean_size": 3.6, "mean_absolute_difference_in_changes_between_members_as_percent_of_their_mean_size": 13.4}, "r²SCAN-D4 against ωB97M-V": {"on_each_member's_sign": {"agree": 3, "disagree": 0}, "on_each_pair's_order": {"agree": 3, "disagree": 0}, "mean_difference": 0.02, "mean_absolute_difference_as_percent_of_the_mean_size": 4.8, "mean_absolute_difference_in_changes_between_members_as_percent_of_their_mean_size": 14.7}, "B2GP-PLYP-D3(BJ) against ωB97M-V": {"on_each_member's_sign": {"agree": 3, "disagree": 0}, "on_each_pair's_order": {"agree": 2, "disagree": 0, "too_close_to_tell": 1}, "mean_difference": 0.0567, "mean_absolute_difference_as_percent_of_the_mean_size": 2.4, "mean_absolute_difference_in_changes_between_members_as_percent_of_their_mean_size": 7.4}, "CCSD(T) against ωB97M-V": {"on_each_member's_sign": {"agree": 3, "disagree": 0}, "on_each_pair's_order": {"agree": 2, "disagree": 1}, "mean_difference": 0.09, "mean_absolute_difference_as_percent_of_the_mean_size": 3.4, "mean_absolute_difference_in_changes_between_members_as_percent_of_their_mean_size": 11.3}}}]}